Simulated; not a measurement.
{"formula": "Na2UTeO7", "space_group": "Ama2", "property": "lattice thermal conductivity", "of": {"temperature_K": 300}, "method": {"name": "the phonons' Boltzmann equation with three-phonon, four-phonon and isotope scattering, and wave-like tunnelling between branches, on forces from r²SCAN", "program": "The DFT code, phono3py 4.13 and FourPhonon 1.3, with our own scripts for the force constants", "known_error": "In our test of r²SCAN near 300 K on 7 crystals with such strongly damped phonons, it was typically a factor of 1.4 from the measured value, and mostly too low."}, "notes": ["The crystal is taken as perfectly ordered, and any mixing of its elements on one kind of site, as in a solid solution, would usually lower the conductivity, and greatly if their masses differ widely.", "The conductivity is a mean over directions, for the perfect lattice as it is at 0 K, whether or not that survives to this temperature.", "The force constants were fitted to the forces in 70 randomly displaced supercells, with Born charges found by perturbation theory with r²SCAN.", "The strongest bonds set the cubic forces' share, which says little of a loosely held atom.", "The carriers' medians are weighted by the heat that each mode carries, and that of the free path needn't be the product of the other two. These medians follow whichever modes still carry the heat, so more scattering can raise them.", "Branches are counted from the lowest at each wavevector.", "The phonons' mesh has 250 wavevectors, and a listed mode's share of the heat is that of all its equivalent wavevectors together. The modes nearest Γ also stand for the longer waves that the mesh misses, so their shares, and those of the lowest frequencies, depend on the mesh. The four-phonon rates are sampled at random, so the lifetime and share of a mode that is scattered mostly that way can be far off.", "Tunnelling between branches is in the conductivity, and is left out of the shares of the heat and of the medians.", "An element's sites are numbered in the order in which the structure lists them.", "Wavevectors q are in the reciprocal axes of the conventional cell. After ≡ comes the shortest equivalent one.", "The vibrations are calculated without spin–orbit coupling, which can shift them with such heavy atoms.", "The remaining notes are on the crystal's structure and ground state.", "Where empty 5f levels set the gap, that in r²SCAN can be far narrower than a hybrid functional's, and we haven't tested it against measurement.", "With spin–orbit coupling a gap in r²SCAN is usually too narrow, so it needn't be nearer the real one than the gap without."], "caution": "Some of these results are doubtful; see the notes after them.", "values": {"conductivity_W_per_m_K": 1.5, "conductivity_by_axis_W_per_m_K": {"a": 1.8, "b": 1.5, "c": 1.1}, "isotopically_pure_conductivity_W_per_m_K": 1.5, "conductivity_in_100_nm_grains_W_per_m_K": 1.3, "conductivity_by_axis_within_one_100_nm_grain_W_per_m_K": {"a": 1.6, "b": 1.2, "c": 0.92}, "frequency_below_which_heat_is_carried_in_100_nm_grains_cm-1": {"50%": 53, "90%": 445}, "percent_of_heat_by_the_lowest_three_branches_in_100_nm_grains": 62, "lattice_thermal_diffusivity_mm2_per_s": 0.6, "isochoric_heat_capacity_MJ_per_m3_K": 2.42, "heat_carriers": {"median_free_path_nm": 13, "median_speed_km_per_s": 2.5, "median_lifetime_ps": 4.7, "percent_of_heat_capacity_that_carries_half_the_heat": 0.46}, "frequency_below_which_heat_is_carried_cm-1": {"50%": 47, "90%": 409}, "percent_of_heat_by_frequency_cm-1": {"0 to 100": 72, "100 to 200": 7, "200 to 300": 6, "300 to 400": 4, "400 to 500": 4, "500 to 600": 1, "600 to 700": 3, "over 700": 3}, "percent_of_heat_by_branch": {"1": 21, "2": 25, "3": 23, "4": 2, "5": 1, "6": 0, "7 to 66": 28}, "modes_that_carry_the_most_heat": [{"branch": 3, "at": "q = (1/5, 0, 0)", "equivalent_wavevectors": 2, "frequency_cm-1": 48, "speed_km_per_s": 4.8, "lifetime_ps": 12, "percent_of_heat": 6.0}, {"branch": 3, "at": "q = (0, 1/5, 0)", "equivalent_wavevectors": 2, "frequency_cm-1": 34, "speed_km_per_s": 5.2, "lifetime_ps": 13, "percent_of_heat": 4.8}, {"branch": 2, "at": "q = (1/5, 1/5, 0)", "equivalent_wavevectors": 4, "frequency_cm-1": 33, "speed_km_per_s": 2.7, "lifetime_ps": 17, "percent_of_heat": 4.5}, {"branch": 2, "at": "q = (0, 1/5, 0)", "equivalent_wavevectors": 2, "frequency_cm-1": 22, "speed_km_per_s": 3.3, "lifetime_ps": 24, "percent_of_heat": 3.8}, {"branch": 1, "at": "q = (1/5, 1/5, 0)", "equivalent_wavevectors": 4, "frequency_cm-1": 31, "speed_km_per_s": 2.8, "lifetime_ps": 13, "percent_of_heat": 3.6}, {"branch": 2, "at": "q = (1/5, 1/5, 1/5)", "equivalent_wavevectors": 8, "frequency_cm-1": 42, "speed_km_per_s": 2.5, "lifetime_ps": 9.3, "percent_of_heat": 3.6}, {"branch": 2, "at": "q = (0, 0, 1/5)", "equivalent_wavevectors": 2, "frequency_cm-1": 28, "speed_km_per_s": 3.0, "lifetime_ps": 16, "percent_of_heat": 3.3}, {"branch": 3, "at": "q = (0, 1/5, 1/5)", "equivalent_wavevectors": 4, "frequency_cm-1": 53, "speed_km_per_s": 4.3, "lifetime_ps": 5.0, "percent_of_heat": 3.2}], "heat_capacity_weighted_anharmonic_linewidth_percent_of_frequency": 6.1, "that_linewidth_without_four_phonon_scattering_percent": 2.9, "cubic_forces_at_classical_thermal_displacements_percent_of_harmonic": 14, "four_phonon_percent_of_heat_carrying_phonons_scattering": 21, "tunnelling_percent_of_conductivity": 28}, "structure": {"cell": {"a": 7.534, "b": 10.406, "c": 7.531}, "sites": [["Na", "4a", 0, 0, 0], ["Na", "4b", 0.25, 0.2305, 0.2621], ["U", "4b", 0.25, 0.2373, 0.75], ["Te", "4a", 0, 0, 0.5188], ["O", "4b", 0.25, 0.0532, 0.5262], ["O", "4b", 0.25, 0.1474, 0.964], ["O", "4b", 0.25, 0.3279, 0.5401], ["O", "8c", 0.0175, 0.371, 0.1955], ["O", "8c", 0.0457, 0.3786, 0.8363]], "relaxed_in": "r²SCAN", "starting_structure": "a calculated one from the Materials Project"}, "ground_state": {"method": "r²SCAN", "program": "dft", "energy_above_hull_meV_per_atom": 0, "magnetic_order": "none"}, "notes_on_the_results": {"notes": ["The conductivity would be 29% higher without four-phonon scattering, and unchanged in the relaxation-time approximation.", "Our own correction for the longest sound waves, which phono3py's mesh samples poorly, gives 13% of the conductivity.", "The grains' walls are taken to scatter every phonon. The conductivity in grains includes 0.41 W/(m K) of tunnelling, which was calculated again with the walls' scattering added to the modes' widths. The values by axis within one grain include tunnelling.", "Tunnelling isn't calculated again for the mean values without four-phonon scattering and with one isotope of each element, but is held at 0.41 W/(m K).", "By the fitted force constants, the lowest optical mode at Γ is 75 cm⁻¹, with 53% of its kinetic energy on Na (51% on Na1) and 32% on U; and the lowest mode of the waves that double the cell, at the zone-boundary point q = (0, 0, 1) ≡ (0, 1, 0), is 38 cm⁻¹, with 59% of its kinetic energy on U and 37% on O (15% on O4 and 14% on O5). Under 40 cm⁻¹ the fit can be off by tens of cm⁻¹, and can hide a weak instability. A mode can be low because its atoms are heavy, so these shares needn't show which atom is held most loosely.", "At 300 K its phonons are strongly damped. Heat then also shifts their frequencies, which is left out, and can change the value by a third or more.", "A separate calculation of its harmonic spectrum, by frozen waves, found no imaginary mode at its own wavevectors."]}, "run_times": {"this_property": ["Drawing of randomly displaced supercells: 2 s on 4 vCPUs (Intel Xeon).", "r²SCAN single point, 51 runs: from 16 s (66 atoms, 4 k-points) to 2.4 min (110 atoms, 4 k-points) on 4 vCPUs, summing to 51 min.", "r²SCAN single point, 23 runs: from 8 s (88 atoms, 4 k-points) to 36 s (88 atoms, 2×2×2 k-mesh) on 16 vCPUs, summing to 7.0 min.", "r²SCAN DFPT permittivity and Born charges with their ground state (22 atoms, 60 k-points, 160-point k-mesh for the field's response in a reduced basis): 5.3 min on 16 vCPUs (Intel Xeon).", "phono3py and FourPhonon, phonon Boltzmann transport with three-phonon scattering and randomly sampled four-phonon processes, after a fit of force constants to given forces (22 atoms, 250 three-phonon q-points): 6.3 min on 16 vCPUs (AMD EPYC).", "Together these used 8.4 vCPU-hours."]}}